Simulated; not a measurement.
{"formula": "NaAgMgF4", "space_group": "Imma", "property": "spin–orbit splittings at the band edges", "method": {"name": "r²SCAN with spin–orbit coupling", "program": "dft", "known_error": "In our tests on 11 semiconductors with no atom heavier than tellurium, r²SCAN's split-off energies were typically 5% under the measured ones (in Carrier and Wei, arXiv:cond-mat/0403409), while its gaps are usually too narrow, and its spin splittings have had only one test against measurement (Sakano et al., arXiv:1205.3005)."}, "notes": ["The bands, and so the gap, were made self-consistent with spin–orbit coupling, with no atom moved.", "The crystal has an inversion, which with time reversal keeps every level twofold, so no band's spins are split.", "The remaining notes are on the crystal's structure and ground state.", "r²SCAN puts Cu's and Ag's filled d levels too high, so such a compound's gap is typically 1 to 2 eV too narrow, and can close."], "caution": "Some of these results are doubtful; see the notes after them.", "structure": {"cell": {"a": 6.159, "b": 6.611, "c": 9.471}, "sites": [["Na", "4a", 0, 0, 0], ["Ag", "4e", 0, 0.25, 0.6302], ["Mg", "4c", 0.25, 0.25, 0.25], ["F", "8h", 0, 0.0514, 0.2433], ["F", "8i", 0.2381, 0.25, 0.0439]], "relaxed_in": "r²SCAN", "starting_structure": "a calculated one from the Alexandria database"}, "values": {"r²SCAN_gap_without_the_coupling_eV": 2.66, "r²SCAN_gap_with_the_coupling_eV": 2.57, "valence_top_at": "Γ", "conduction_bottom_at": "Γ", "valence_spin_splitting_meV": 0, "valence_spin_splitting_coefficient_α_eV_Å": 0, "conduction_spin_splitting_meV": 0, "conduction_spin_splitting_coefficient_α_eV_Å": 0}, "ground_state": {"method": "r²SCAN", "program": "dft", "energy_above_hull_meV_per_atom": 63, "magnetic_order": "none"}, "notes_on_the_results": {"notes": ["Without the coupling, the valence edge at Γ has three levels within 207 meV. With it, the second pair of levels there lies 130 meV lower than the first, and the third 260 meV lower. The closest fit to one threefold level has a split-off energy of 143 meV. That doesn't count as a value, since without the coupling another level lies only 115 meV beyond them, and may be among those pairs.", "Without the coupling, the conduction edge isn't a threefold level that lies clear of the other bands, so it gets no split-off energy."]}, "run_times": {"this_property": ["r²SCAN+SOC single point with band energies (14 atoms, 48 k-points, with a search for the band edges over many further k-points): 12 s on 16 vCPUs (Intel Xeon)."]}}